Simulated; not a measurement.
{"series": "Responses to fields and strains: AlN with n Y on cation sites, in a cell of 48 formula units, as a film at +1% strain", "what_changes": "the number n", "about": "These values are gathered from the members' own records, and the series may have further members that aren't given here. A pair of members is compared in the methods that have both. The methods disagree on it if two put it in opposite orders, each by more than any stated margin, and it's otherwise too close to tell if one is within that margin. Signs are counted likewise. A percentage is null where the mean size is within the margin. Agreement between methods doesn't show that they're right.", "quantities": [{"quantity": "the wurtzite phase's static permittivity along c", "methods_and_checks": ["DFT, for one domain at 0 K, from structures that the learned potential PET-MAD proposed. Each functional has its own relaxations. Against measurements, the static permittivity of stress-free cells in r²SCAN+rVV10 had errors of −35 to +15% (9 values) in AlN and its alloys."], "members": [{"member": "n = 0 (Al48N48)", "r²SCAN+rVV10": 9.34, "r²SCAN": 9.35, "PBEsol": 10.02, "LDA": 9.75}, {"member": "n = 4 (Al44Y4N48)", "r²SCAN+rVV10": 10.51, "r²SCAN": 10.53, "PBEsol": 11.28, "LDA": 10.99}, {"member": "n = 8 (Al40Y8N48)", "r²SCAN+rVV10": 11.65, "r²SCAN": 11.69, "PBEsol": 12.5, "LDA": 12.2}, {"member": "n = 16 (Al32Y16N48)", "r²SCAN+rVV10": 14.33, "r²SCAN": 14.45, "PBEsol": 15.24, "LDA": 14.83}], "agreement": {"margin": 0.05, "all methods": {"on_each_member's_sign": {"agree": 4, "disagree": 0}, "on_each_pair's_order": {"agree": 6, "disagree": 0}}, "r²SCAN against r²SCAN+rVV10": {"on_each_member's_sign": {"agree": 4, "disagree": 0}, "on_each_pair's_order": {"agree": 6, "disagree": 0}, "mean_difference": 0.0475, "mean_absolute_difference_as_percent_of_the_mean_size": 0.4, "mean_absolute_difference_in_changes_between_members_as_percent_of_their_mean_size": 2.2}, "PBEsol against r²SCAN+rVV10": {"on_each_member's_sign": {"agree": 4, "disagree": 0}, "on_each_pair's_order": {"agree": 6, "disagree": 0}, "mean_difference": 0.802, "mean_absolute_difference_as_percent_of_the_mean_size": 7.0, "mean_absolute_difference_in_changes_between_members_as_percent_of_their_mean_size": 4.8}, "LDA against r²SCAN+rVV10": {"on_each_member's_sign": {"agree": 4, "disagree": 0}, "on_each_pair's_order": {"agree": 6, "disagree": 0}, "mean_difference": 0.485, "mean_absolute_difference_as_percent_of_the_mean_size": 4.2, "mean_absolute_difference_in_changes_between_members_as_percent_of_their_mean_size": 2.7}}}, {"quantity": "the wurtzite phase's e33, in C/m²", "methods_and_checks": ["DFT, for one domain at 0 K, from structures that the learned potential PET-MAD proposed. Each functional has its own relaxations. Against measurements, the constants e of stress-free cells in r²SCAN+rVV10 had errors of −13 to +24% (14 values) in AlN and its alloys."], "members": [{"member": "n = 0 (Al48N48)", "r²SCAN+rVV10": 1.69, "r²SCAN": 1.65, "PBEsol": 1.78, "LDA": 1.84}, {"member": "n = 4 (Al44Y4N48)", "r²SCAN+rVV10": 1.9, "r²SCAN": 1.85, "PBEsol": 2.02, "LDA": 2.08}, {"member": "n = 8 (Al40Y8N48)", "r²SCAN+rVV10": 1.97, "r²SCAN": 1.92, "PBEsol": 2.12, "LDA": 2.19}, {"member": "n = 16 (Al32Y16N48)", "r²SCAN+rVV10": 2.25, "r²SCAN": 2.19, "PBEsol": 2.41, "LDA": 2.48}], "agreement": {"margin": 0.015, "all methods": {"on_each_member's_sign": {"agree": 4, "disagree": 0}, "on_each_pair's_order": {"agree": 6, "disagree": 0}}, "r²SCAN against r²SCAN+rVV10": {"on_each_member's_sign": {"agree": 4, "disagree": 0}, "on_each_pair's_order": {"agree": 6, "disagree": 0}, "mean_difference": -0.05, "mean_absolute_difference_as_percent_of_the_mean_size": 2.6, "mean_absolute_difference_in_changes_between_members_as_percent_of_their_mean_size": 3.4}, "PBEsol against r²SCAN+rVV10": {"on_each_member's_sign": {"agree": 4, "disagree": 0}, "on_each_pair's_order": {"agree": 6, "disagree": 0}, "mean_difference": 0.13, "mean_absolute_difference_as_percent_of_the_mean_size": 6.7, "mean_absolute_difference_in_changes_between_members_as_percent_of_their_mean_size": 13.7}, "LDA against r²SCAN+rVV10": {"on_each_member's_sign": {"agree": 4, "disagree": 0}, "on_each_pair's_order": {"agree": 6, "disagree": 0}, "mean_difference": 0.195, "mean_absolute_difference_as_percent_of_the_mean_size": 10.0, "mean_absolute_difference_in_changes_between_members_as_percent_of_their_mean_size": 16.0}}}, {"quantity": "the wurtzite phase's d33 with its plane clamped, in pm/V", "methods_and_checks": ["DFT, for one domain at 0 K, from structures that the learned potential PET-MAD proposed. Each functional has its own relaxations. Against measurements, the constants d of stress-free cells in r²SCAN+rVV10 had errors of −22 to +28% (9 values) in AlN and its alloys."], "members": [{"member": "n = 0 (Al48N48)", "r²SCAN+rVV10": 4.78, "r²SCAN": 4.65, "PBEsol": 5.5, "LDA": 5.43}, {"member": "n = 4 (Al44Y4N48)", "r²SCAN+rVV10": 6.21, "r²SCAN": 6.03, "PBEsol": 7.24, "LDA": 7.15}, {"member": "n = 8 (Al40Y8N48)", "r²SCAN+rVV10": 7.2, "r²SCAN": 7.02, "PBEsol": 8.54, "LDA": 8.43}, {"member": "n = 16 (Al32Y16N48)", "r²SCAN+rVV10": 10.32, "r²SCAN": 10.11, "PBEsol": 12.19, "LDA": 11.92}], "agreement": {"margin": 0.05, "all methods": {"on_each_member's_sign": {"agree": 4, "disagree": 0}, "on_each_pair's_order": {"agree": 6, "disagree": 0}}, "r²SCAN against r²SCAN+rVV10": {"on_each_member's_sign": {"agree": 4, "disagree": 0}, "on_each_pair's_order": {"agree": 6, "disagree": 0}, "mean_difference": -0.175, "mean_absolute_difference_as_percent_of_the_mean_size": 2.5, "mean_absolute_difference_in_changes_between_members_as_percent_of_their_mean_size": 1.4}, "PBEsol against r²SCAN+rVV10": {"on_each_member's_sign": {"agree": 4, "disagree": 0}, "on_each_pair's_order": {"agree": 6, "disagree": 0}, "mean_difference": 1.24, "mean_absolute_difference_as_percent_of_the_mean_size": 17.4, "mean_absolute_difference_in_changes_between_members_as_percent_of_their_mean_size": 21.4}, "LDA against r²SCAN+rVV10": {"on_each_member's_sign": {"agree": 4, "disagree": 0}, "on_each_pair's_order": {"agree": 6, "disagree": 0}, "mean_difference": 1.1, "mean_absolute_difference_as_percent_of_the_mean_size": 15.5, "mean_absolute_difference_in_changes_between_members_as_percent_of_their_mean_size": 17.8}}}, {"quantity": "the wurtzite phase's thickness coupling kt², in %", "methods_and_checks": ["DFT, for one domain at 0 K, from structures that the learned potential PET-MAD proposed. Each functional has its own relaxations. Against measurements, the coupling of stress-free cells in r²SCAN+rVV10 had errors of −4 to +94% (7 values) in AlN and its alloys."], "members": [{"member": "n = 0 (Al48N48)", "r²SCAN+rVV10": 8.9, "r²SCAN": 8.5, "PBEsol": 10.0, "LDA": 10.4}, {"member": "n = 4 (Al44Y4N48)", "r²SCAN+rVV10": 11.3, "r²SCAN": 10.7, "PBEsol": 12.7, "LDA": 13.3}, {"member": "n = 8 (Al40Y8N48)", "r²SCAN+rVV10": 12.1, "r²SCAN": 11.5, "PBEsol": 14.0, "LDA": 14.6}, {"member": "n = 16 (Al32Y16N48)", "r²SCAN+rVV10": 15.5, "r²SCAN": 14.8, "PBEsol": 17.9, "LDA": 18.4}], "agreement": {"margin": 0.15, "all methods": {"on_each_member's_sign": {"agree": 4, "disagree": 0}, "on_each_pair's_order": {"agree": 6, "disagree": 0}}, "r²SCAN against r²SCAN+rVV10": {"on_each_member's_sign": {"agree": 4, "disagree": 0}, "on_each_pair's_order": {"agree": 6, "disagree": 0}, "mean_difference": -0.575, "mean_absolute_difference_as_percent_of_the_mean_size": 4.8, "mean_absolute_difference_in_changes_between_members_as_percent_of_their_mean_size": 4.4}, "PBEsol against r²SCAN+rVV10": {"on_each_member's_sign": {"agree": 4, "disagree": 0}, "on_each_pair's_order": {"agree": 6, "disagree": 0}, "mean_difference": 1.7, "mean_absolute_difference_as_percent_of_the_mean_size": 14.2, "mean_absolute_difference_in_changes_between_members_as_percent_of_their_mean_size": 21.4}, "LDA against r²SCAN+rVV10": {"on_each_member's_sign": {"agree": 4, "disagree": 0}, "on_each_pair's_order": {"agree": 6, "disagree": 0}, "mean_difference": 2.22, "mean_absolute_difference_as_percent_of_the_mean_size": 18.6, "mean_absolute_difference_in_changes_between_members_as_percent_of_their_mean_size": 22.8}}}, {"quantity": "the wurtzite phase's C33, in GPa", "methods_and_checks": ["DFT, for one domain at 0 K, from structures that the learned potential PET-MAD proposed. Each functional has its own relaxations. Against measurements, the stiffness of stress-free cells in r²SCAN+rVV10 had errors of −16 to +14% (19 values) in AlN and its alloys."], "members": [{"member": "n = 0 (Al48N48)", "r²SCAN+rVV10": 355.0, "r²SCAN": 355.0, "PBEsol": 325.0, "LDA": 340.0}, {"member": "n = 4 (Al44Y4N48)", "r²SCAN+rVV10": 306.0, "r²SCAN": 306.0, "PBEsol": 278.0, "LDA": 291.0}, {"member": "n = 8 (Al40Y8N48)", "r²SCAN+rVV10": 274.0, "r²SCAN": 274.0, "PBEsol": 248.0, "LDA": 260.0}, {"member": "n = 16 (Al32Y16N48)", "r²SCAN+rVV10": 218.0, "r²SCAN": 217.0, "PBEsol": 198.0, "LDA": 208.0}], "agreement": {"margin": 1.5, "all methods": {"on_each_member's_sign": {"agree": 4, "disagree": 0}, "on_each_pair's_order": {"agree": 6, "disagree": 0}}, "r²SCAN against r²SCAN+rVV10": {"on_each_member's_sign": {"agree": 4, "disagree": 0}, "on_each_pair's_order": {"agree": 6, "disagree": 0}, "mean_difference": -0.25, "mean_absolute_difference_as_percent_of_the_mean_size": 0.1, "mean_absolute_difference_in_changes_between_members_as_percent_of_their_mean_size": 0.7}, "PBEsol against r²SCAN+rVV10": {"on_each_member's_sign": {"agree": 4, "disagree": 0}, "on_each_pair's_order": {"agree": 6, "disagree": 0}, "mean_difference": -26.0, "mean_absolute_difference_as_percent_of_the_mean_size": 9.0, "mean_absolute_difference_in_changes_between_members_as_percent_of_their_mean_size": 7.2}, "LDA against r²SCAN+rVV10": {"on_each_member's_sign": {"agree": 4, "disagree": 0}, "on_each_pair's_order": {"agree": 6, "disagree": 0}, "mean_difference": -13.5, "mean_absolute_difference_as_percent_of_the_mean_size": 4.7, "mean_absolute_difference_in_changes_between_members_as_percent_of_their_mean_size": 3.6}}}]}